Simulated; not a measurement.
{"title": "Dissociative adsorption, on bare TiN(100): Ta(NMe₂)₅ dissociates at its bond to NMe₂", "sort": "dissociative adsorption", "process": "Steps of this sort occur in chemical vapour and atomic layer deposition. These molecules and this surface are one of many combinations that were calculated for comparison, and need not be a working process.", "equation": "Ta(NMe₂)₅ → Ta(NMe₂)₄* + NMe₂*", "notation": "A star marks what is bound to the surface. NMe₂ is dimethylamido.", "surface": "bare TiN(100)", "molecules": ["Ta(NMe₂)₅, pentakis(dimethylamido)tantalum (PDMAT)"], "series": [{"series": "on several surfaces: Ta(NMe₂)₅ dissociates at its bond to NMe₂", "what_changes": "the surface", "here": "bare TiN(100)"}, {"series": "on bare TiN(100): TaL₅ dissociates at its bond to L", "what_changes": "the ligand L", "here": "NMe₂"}], "method": {"slab": "The slab was cut from the bulk crystal, with 4 atomic layers. The lowest 2 are held at the bulk's places. The cell has r²SCAN+rVV10's own lattice constants. For this record DFT relaxed all but the 52 held atoms of the slab's 104 (Ti₅₂N₅₂), in a periodic cell of 10.77 by 10.77 Å at 90° (1.16 nm²) that is 27.5 Å high.", "dft": "Plane-wave PAW DFT in our DFT code, with a cutoff of 510 eV (around which the plane waves fade out), a 3×3 mesh of k-points centred on Γ, Gaussian smearing of 0.2 eV and a dipole correction. Each gas is one molecule in a box, at the same cutoff. Structures were converged on r²SCAN+rVV10's own forces, to 0.03 eV/Å unless a doubt says otherwise, by our optimiser, in which a learned potential only chooses the next point. Each energy is then a single point with a search for lower electronic states, magnetic ones included. The values in rev-vdW-DF2 and RPBE are such single points on r²SCAN+rVV10's structures, and not those methods' own minima or saddles. RPBE has no dispersion term, so can put a state that dispersion binds, as it does a large adsorbed molecule, far too high.", "search": "Paths were searched with the potential PET-MAD (PET-MAD-S 1.6, learned from r²SCAN without spin), with D3(BJ) added. From 8 choices of reacting atoms it relaxed 224 poses with the bonds half made, tried to climb from 32 of them to saddles, and drove the bonds from 20 other starts, and found 11 paths, repeats included. The choices were of these sorts: with the molecule's Ta brought to an N atom bonded to five Ti, and its N to a Ti atom bonded to five N; over one Ti atom; with the molecule's Ta brought to a Ti atom bonded to five N, and its N to a Ti atom bonded to five N; with only the ligand brought to a Ti atom bonded to five N. A second learned potential made 192 further searches for saddles and relaxed 200 poses of the adsorbed gas. The path that is given began as the second potential's proposal. 8 of the lowest paths were then tried in DFT. The record gives one that runs downhill from the gas if there is one, and otherwise the lowest, preferring those without side reactions. Each saddle has a negative curvature in DFT, and was followed down on both sides. A lower path, or another reaction altogether, may exist. Any barrier between the gas and the path's start wasn't searched for in DFT.", "zero_point_terms": "They are harmonic, from the vibrations of 18 atoms at and around the reacting bonds, with all the others held. Each is for r²SCAN+rVV10's own states, and needn't suit a method whose value is between others. None is given for a value whose free molecule isn't wholly among those atoms.", "warnings": "The optimiser's points go through the program's interface for dynamics, which can warn of a trajectory's energy whenever the search jumps to an unrelated structure. A real change of electronic state at a given structure shows against its single point, and is then listed as a doubt."}, "known_errors": ["This sort of step missed our check against measurements. Against 10 barriers from the gas to the dissociation of H₂, CH₄ and NH₃ on elemental metals, derived from experiments, r²SCAN+rVV10 was off by 0.34 eV on average (55% of their mean size), and too low in 9. Of 24 differences over 0.3 eV between those cases, r²SCAN+rVV10 had the right sign in 24, and was off by 0.26 eV (35%) on average. Most of the references are for a rigid face, where ours relaxes. That of H₂ on Ru is on the way in from the gas, where ours is a later saddle. No precursor was checked.", "In 97 random steps of this kind, searched with one potential, a second search with twice the tries found a path more than 0.1 eV lower, or one with no barrier, in 16, where barriers averaged 0.9 eV. Three slower ones hadn't ended, and neither search can find a mechanism that wasn't among its routes.", "On our structures, mostly of non-metals, VASP's single points repeated 133 of r²SCAN+rVV10's barriers to 0.008 eV on average (1% of their mean size), and 159 reaction energies to 0.012 eV (1%). A finer k-mesh moved such values by under 0.01 eV on average (under 1%), and by 0.17 eV at most.", "Reactions weren't tested so.", "Energies are electronic ones, extrapolated to no smearing, with no zero-point, thermal or entropy terms and no spin–orbit coupling. They hold for this slab and coverage, and the slab's size wasn't varied for this case."], "doubts": ["Some of these results are doubtful; see the notes after them."], "reacting_bonds": {"site_and_mechanism": "with the molecule's Ta brought to an N atom bonded to five Ti, and its N to a Ti atom bonded to five N", "bonds_to_break": ["Ta105–N116"], "pairs_that_the_search_drew_together": ["Ta105–N100", "N116–Ti90"]}, "outcome": "One saddle was found on the path.", "values": [{"quantity": "barrier", "definition": "The energy of the saddle less that of the path's start.", "eV": {"r²SCAN+rVV10": 0.38, "rev-vdW-DF2": 0.46, "RPBE": 0.49}, "agreement": "The slab's 2 methods with dispersion span 0.08 eV, or 21% of r²SCAN+rVV10's value.", "zero_point_term_to_add_eV": {"r²SCAN+rVV10": -0.03}}, {"quantity": "saddle's energy from the gas", "definition": "The energy of the saddle less that of the reactants apart. It's negative where the saddle lies below the gas's level.", "eV": {"r²SCAN+rVV10": -1.61, "rev-vdW-DF2": -1.0, "RPBE": 2.82}, "agreement": "The slab's 2 methods with dispersion agree on the sign, and span 0.61 eV, or 38% of r²SCAN+rVV10's value. RPBE, without dispersion, has the opposite sign to r²SCAN+rVV10."}, {"quantity": "reverse barrier", "definition": "The energy of the saddle less that of the path's end.", "eV": {"r²SCAN+rVV10": 0.26, "rev-vdW-DF2": 0.16, "RPBE": 0.13}, "agreement": "The slab's 2 methods with dispersion span 0.10 eV, or 38% of r²SCAN+rVV10's value.", "zero_point_term_to_add_eV": {"r²SCAN+rVV10": -0.01}}, {"quantity": "largest rise", "definition": "Each method's own largest rise from one state to a later one, between the reactants and the products, among the states that it calculated. In r²SCAN+rVV10 it's from the path's start to the saddle.", "eV": {"r²SCAN+rVV10": 0.38, "rev-vdW-DF2": 0.46, "RPBE": 2.82}, "agreement": "The slab's 2 methods with dispersion span 0.08 eV, or 21% of r²SCAN+rVV10's value.", "zero_point_term_to_add_eV": {"r²SCAN+rVV10": -0.03}}, {"quantity": "adsorption energy", "definition": "The energy of the path's start less that of the reactants apart. It's negative where the gas binds, before it reacts. Only places near the reacting sites were searched.", "eV": {"r²SCAN+rVV10": -1.99, "rev-vdW-DF2": -1.46, "RPBE": 2.33}, "agreement": "The slab's 2 methods with dispersion agree on the sign, and span 0.53 eV, or 27% of r²SCAN+rVV10's value. RPBE, without dispersion, has the opposite sign to r²SCAN+rVV10."}, {"quantity": "reaction energy", "definition": "The energy of the path's end less that of the reactants apart. It's negative where the step releases energy. The product is the minimum in which this path ends, and may not be the lowest.", "eV": {"r²SCAN+rVV10": -1.88, "rev-vdW-DF2": -1.16, "RPBE": 2.7}, "agreement": "The slab's 2 methods with dispersion agree on the sign, and span 0.72 eV, or 38% of r²SCAN+rVV10's value. RPBE, without dispersion, has the opposite sign to r²SCAN+rVV10."}, {"quantity": "reaction energy to the lowest product found", "definition": "The same equation's energy, to the lowest product of a separate search over sites and conformers, which a learned potential proposed and DFT relaxed. No path to that product was calculated. This case's series take this value. Its route or site, before it relaxed: over one Ti atom. In it Ti82 is bonded to N69, N104, N103, N95 and N94; Ta105 is bonded to N125, N94, N134, N107 and N143; N116 is bonded to C115, C117 and Ti91.", "eV": {"r²SCAN+rVV10": -2.81, "rev-vdW-DF2": -2.25, "RPBE": 1.38}, "agreement": "The slab's 2 methods with dispersion agree on the sign, and span 0.56 eV, or 20% of r²SCAN+rVV10's value. RPBE, without dispersion, has the opposite sign to r²SCAN+rVV10."}], "notes": ["No rate is given, since the barrier or the vibrations that were calculated don't support one."], "states": {"about": "All of these are r²SCAN+rVV10's, unless a key names another method. An atom's number is its place in the cell, and a bonded neighbour is any atom within about 1.3 times the sum of the covalent radii, which at a saddle can be a mere contact. Energies count from the surface before the step, with any arriving gas far away. An imaginary wavenumber is from DFT's curvature along a direction that the optimiser's model gave, so its size is a lower limit. Atoms' moments are Hirshfeld's. Where a molecule has no bound empty level, its LUMO is a state of its box. A d band's centre is taken from 10 eV below the Fermi level to 5 eV above. The dipole is the whole cell's, and is positive where its positive end is on top.", "in_order": [{"state": "the surface before the step", "is": "a minimum", "bonded_neighbours_Å": {"Ti90": "N77 2.00, N99 2.12, N100 2.12, N98 2.12, N103 2.12", "N100": "Ti87 2.12, Ti88 2.12, Ti91 2.12, Ti90 2.12, Ti65 2.16"}, "bader_charges_e": {"Ti90": 1.84, "N100": -1.78}, "work_function_eV": 2.79, "d_band_centres_from_the_fermi_level_eV": {"Ti90": 0.6}, "dipole_e_Å": -0.14}, {"state": "the arriving gas", "is": "a molecule of TaC₁₀H₃₀N₅", "lengths_Å": {"Ta105–N116": 2.04}, "bonded_neighbours_Å": {"Ta105": "N134 1.98, N107 2.03, N143 2.03, N116 2.04, N125 2.04", "N116": "C117 1.45, C115 1.45, Ta105 2.04"}, "bader_charges_e": {"Ta105": 2.64, "N116": -1.21}, "homo_lumo_gap_eV": {"r²SCAN+rVV10": 3.62}}, {"state": "the path's start", "is": "a minimum", "energy_eV": -1.99, "lengths_Å": {"Ta105–N116": 2.28, "Ta105–N100": 2.21, "N116–Ti90": 2.27}, "bonded_neighbours_Å": {"Ti90": "N103 2.11, N98 2.12, N100 2.14, N99 2.15, N77 2.17, N116 2.27", "N100": "Ti90 2.14, Ti88 2.14, Ti65 2.16, Ti91 2.18, Ti87 2.20, Ta105 2.21", "Ta105": "N107 2.05, N134 2.06, N100 2.21, N116 2.28, N143 2.34, N125 2.37", "N116": "C117 1.47, C115 1.47, Ti90 2.27, Ta105 2.28"}, "bader_charges_e": {"Ti90": 1.88, "N100": -1.94, "Ta105": 2.43, "N116": -1.23, "sum over the atoms from the gas": -0.58}, "work_function_eV": 2.57, "dipole_e_Å": -0.03, "other_bonds_since_the_reactants": "Ti87–H112, Ti88–N125 and Ti91–N143 formed"}, {"state": "the saddle", "is": "a saddle", "energy_eV": -1.61, "lengths_Å": {"Ta105–N116": 2.62, "Ta105–N100": 2.14, "N116–Ti90": 2.16}, "imaginary_wavenumber_per_cm": 45, "bonded_neighbours_Å": {"Ti90": "N98 2.10, N103 2.13, N99 2.14, N100 2.15, N116 2.16, N77 2.18", "N100": "Ti65 2.11, Ti88 2.14, Ti90 2.15, Ti87 2.15, Ti91 2.16, Ta105 2.14", "Ta105": "N134 2.06, N100 2.14, N107 2.14, N125 2.20, N143 2.47, N116 2.62", "N116": "C115 1.46, C117 1.47, Ti90 2.16, Ta105 2.62"}, "bader_charges_e": {"Ti90": 1.91, "N100": -1.95, "Ta105": 2.25, "N116": -1.19, "sum over the atoms from the gas": -0.87}, "moments_muB": {"cell": 0.58, "Ti90": -0.02, "N100": 0.0, "Ta105": 0.59, "N116": 0.0}, "work_function_eV": 2.83, "dipole_e_Å": -0.2, "other_bonds_since_the_reactants": "Ti88–N125 and Ti91–N143 formed, and Ta105–N143 parted"}, {"state": "the path's end", "is": "a minimum", "energy_eV": -1.88, "lengths_Å": {"Ta105–N116": 3.3, "Ta105–N100": 2.11, "N116–Ti90": 2.12}, "bonded_neighbours_Å": {"Ti90": "N98 2.05, N116 2.12, N103 2.13, N99 2.13, N77 2.20, N100 2.26", "N100": "Ta105 2.11, Ti91 2.16, Ti65 2.17, Ti87 2.17, Ti88 2.20, Ti90 2.26", "Ta105": "N134 2.05, N125 2.08, N100 2.11, N107 2.25, N143 2.33", "N116": "C115 1.45, C117 1.46, Ti90 2.12"}, "bader_charges_e": {"Ti90": 1.93, "N100": -1.91, "Ta105": 2.22, "N116": -1.15, "sum over the atoms from the gas": -0.89}, "moments_muB": {"cell": 0.77, "Ti90": 0.0, "N100": 0.0, "Ta105": 0.72, "N116": 0.0}, "work_function_eV": 2.67, "dipole_e_Å": -0.1, "other_bonds_since_the_reactants": "Ti87–N107, Ti88–N125 and Ti91–N143 formed"}]}, "structures": {"about": "Positions in Å of the reacting groups and the atoms that hold them, with the vacuum along +z. The slab is periodic in its plane, so two bonded atoms may be printed a cell apart. The minima and saddles are r²SCAN+rVV10's.", "the path's start": "Ti65 5.40 5.39 10.47; N77 5.80 3.32 10.28; Ti87 3.26 4.96 12.28; Ti88 4.97 7.48 12.45; Ti90 5.81 3.30 12.44; Ti91 7.52 5.80 12.42; N98 6.21 1.22 12.36; N99 3.70 2.89 12.36; N100 5.39 5.38 12.63; N103 7.88 3.71 12.33; Ta105 5.61 5.42 14.83; C106 3.62 4.46 17.03; N107 3.80 4.98 15.68; C108 2.49 4.96 15.08; H109 3.02 3.54 17.01; H110 4.57 4.23 17.50; H111 3.08 5.18 17.65; H112 2.44 5.57 14.17; H113 1.73 5.40 15.74; H114 2.13 3.94 14.85; C115 4.71 2.32 15.14; N116 5.84 3.16 14.71; C117 7.00 2.40 15.19; H118 3.76 2.73 14.84; H119 4.73 2.18 16.23; H120 4.81 1.31 14.70; H121 7.94 2.87 14.92; H122 6.99 1.38 14.78; H123 6.98 2.30 16.28; C124 5.70 8.86 15.09; N125 4.93 7.68 14.66; C126 3.57 7.99 15.13; H127 6.64 8.96 14.55; H128 5.93 8.84 16.16; H129 5.12 9.77 14.90; H130 3.23 8.95 14.68; H131 3.54 8.16 16.22; H132 2.86 7.23 14.88; C133 7.16 4.98 17.51; N134 6.17 5.75 16.78; C135 5.57 6.68 17.71; H136 7.64 4.25 16.87; H137 6.69 4.43 18.34; H138 7.94 5.61 17.96; H139 6.29 7.45 18.03; H140 4.71 7.18 17.27; H141 5.23 6.17 18.62; C142 8.29 6.92 15.19; N143 7.93 5.65 14.56; C144 9.11 4.83 14.83; H145 8.59 6.78 16.24; H146 9.16 7.37 14.67; H147 7.48 7.63 15.17; H148 10.02 5.38 14.53; H149 9.24 4.60 15.89; H150 9.10 3.87 14.30", "the saddle": "Ti65 5.38 5.39 10.45; N77 5.80 3.33 10.27; Ti87 3.28 4.94 12.40; Ti88 4.97 7.48 12.45; Ti90 5.81 3.28 12.45; Ti91 7.50 5.82 12.43; N98 6.22 1.22 12.32; N99 3.70 2.88 12.32; N100 5.39 5.38 12.56; N103 7.89 3.71 12.36; Ta105 5.29 5.56 14.69; C106 3.04 4.18 16.18; N107 3.22 5.09 15.03; C108 1.95 5.83 15.06; H109 2.29 3.40 15.96; H110 3.97 3.72 16.48; H111 2.66 4.75 17.03; H112 1.87 6.54 14.25; H113 1.84 6.39 16.00; H114 1.11 5.13 14.99; C115 4.59 2.10 14.94; N116 5.71 2.97 14.59; C117 6.87 2.21 15.09; H118 3.64 2.51 14.64; H119 4.57 1.86 16.01; H120 4.72 1.10 14.45; H121 7.80 2.48 14.60; H122 6.71 1.14 14.89; H123 7.01 2.31 16.18; C124 5.76 8.51 15.48; N125 4.80 7.70 14.71; C126 3.53 8.40 14.95; H127 6.20 9.32 14.87; H128 6.55 7.90 15.90; H129 5.26 9.00 16.32; H130 3.67 9.47 14.73; H131 3.21 8.33 16.00; H132 2.72 8.02 14.34; C133 6.49 4.85 17.51; N134 5.56 5.62 16.73; C135 4.74 6.40 17.64; H136 7.09 4.20 16.88; H137 5.97 4.21 18.24; H138 7.18 5.49 18.09; H139 5.33 7.17 18.15; H140 3.92 6.89 17.11; H141 4.30 5.77 18.43; C142 8.41 7.21 14.94; N143 7.72 5.97 14.57; C144 8.63 4.96 15.11; H145 8.43 7.36 16.03; H146 9.47 7.15 14.63; H147 7.96 8.10 14.49; H148 9.60 4.99 14.58; H149 8.86 5.15 16.16; H150 8.22 3.97 15.02", "the path's end": "Ti65 5.38 5.39 10.45; N77 5.79 3.33 10.29; Ti87 3.26 4.97 12.44; Ti88 4.96 7.55 12.37; Ti90 5.83 3.19 12.49; Ti91 7.50 5.81 12.44; N98 6.23 1.20 12.25; N99 3.72 2.89 12.38; N100 5.38 5.41 12.62; N103 7.88 3.72 12.38; Ta105 5.25 5.80 14.69; C106 3.02 3.97 15.43; N107 3.08 5.20 14.65; C108 1.86 5.90 15.04; H109 2.24 3.28 15.05; H110 3.98 3.46 15.42; H111 2.77 4.18 16.48; H112 1.64 6.77 14.42; H113 1.92 6.27 16.08; H114 1.00 5.22 14.98; C115 4.99 1.58 14.93; N116 5.96 2.58 14.52; C117 7.24 2.01 14.92; H118 3.98 1.81 14.57; H119 4.93 1.47 16.02; H120 5.28 0.58 14.55; H121 8.09 2.58 14.55; H122 7.34 0.96 14.54; H123 7.36 1.93 16.01; C124 5.81 8.67 15.45; N125 4.82 7.84 14.74; C126 3.53 8.51 14.96; H127 6.34 9.36 14.78; H128 6.54 8.06 15.97; H129 5.31 9.29 16.21; H130 3.62 9.57 14.71; H131 3.20 8.45 16.00; H132 2.75 8.07 14.35; C133 5.70 4.27 17.42; N134 5.29 5.47 16.71; C135 4.67 6.38 17.66; H136 6.08 3.53 16.73; H137 4.85 3.83 17.96; H138 6.48 4.49 18.17; H139 5.37 6.65 18.47; H140 4.34 7.29 17.19; H141 3.80 5.91 18.15; C142 8.42 7.25 14.96; N143 7.56 6.11 14.62; C144 8.14 5.01 15.39; H145 8.41 7.46 16.04; H146 9.47 7.02 14.71; H147 8.12 8.17 14.45; H148 9.14 4.74 15.01; H149 8.25 5.29 16.45; H150 7.50 4.15 15.33"}, "notes_on_the_results": {"doubts": ["A lower electronic state turned up at the path's end, and was relaxed there. The path itself was followed in a higher one.", "In the saddle the molecule comes within 2.3 Å of its periodic image, so the values are those of a crowded layer.", "The single point of the saddle, whose energy is the one used, lies 0.06 eV below the run that made its structure, so the two are probably in different electronic states."]}, "run_times": ["search for the step's paths with the learned potential PET-MAD and D3(BJ) (150 atoms): 7,059 s on 16 vCPUs (AMD EPYC).", "first guesses at the step's saddles with the learned potential PET-MAD and D3(BJ) (150 atoms): 645 s on 16 vCPUs (Intel Xeon).", "searches for saddles and their ends with a learned potential, and not DFT, 3 runs (150 atoms): 30 to 347 s each on one shared H100.", "turning groups about their bonds, with no energies: 4 s on 4 vCPUs (AMD EPYC).", "relaxations with a learned potential, and not DFT, 2 runs (150 atoms): 38 to 80 s each on one shared H100.", "checks of the proposed structures with the learned potential PET-MAD and D3(BJ), 2 runs (150 atoms): 31 to 412 s each on 8 vCPUs (AMD EPYC, Intel Xeon).", "r²SCAN+rVV10 relaxation in our DFT code, with the learned potential PET-MAD choosing the steps, 9 runs (104 to 150 atoms): 175 to 678 s each on 16 vCPUs (AMD EPYC, Intel Xeon).", "r²SCAN+rVV10 single point in our DFT code, with a search for lower electronic states, 12 runs (104 to 150 atoms): 729 to 1,862 s each on 16 vCPUs (AMD EPYC, AMD EPYC 9755, Intel Xeon, Intel Xeon 6975P-C).", "r²SCAN+rVV10 relaxation of a molecule in our DFT code, with the learned potential PET-MAD choosing the steps (46 atoms): 51 s on 16 vCPUs (AMD EPYC).", "r²SCAN+rVV10 single point of a molecule in our DFT code, with a search for lower electronic states (46 atoms): 48 s on 16 vCPUs (AMD EPYC).", "r²SCAN+rVV10 search for saddles and their ends in our DFT code, with the learned potential PET-MAD choosing the steps (150 atoms): 29,898 s on 16 vCPUs (Intel Xeon).", "r²SCAN+rVV10 search for saddles and their ends in our DFT code, with the learned potential PET-MAD choosing the steps (150 atoms): 19,740 s on 32 vCPUs (AMD EPYC).", "r²SCAN+rVV10 single point in our DFT code, with a search for lower electronic states, 4 runs (150 atoms): 362 to 963 s each on 32 vCPUs (AMD EPYC, Intel Xeon).", "r²SCAN+rVV10 relaxation in our DFT code, with the learned potential PET-MAD choosing the steps (150 atoms): 1,038 s on 32 vCPUs (Intel Xeon).", "search for the lowest product with the learned potential PET-MAD and D3(BJ) (150 atoms): 705 s on 16 vCPUs (AMD EPYC).", "rev-vdW-DF2 single point in our DFT code, with a search for lower electronic states, 2 runs (104 to 150 atoms): 595 to 634 s each on 16 vCPUs (AMD EPYC, Intel Xeon).", "RPBE single point in our DFT code, with a search for lower electronic states, 2 runs (104 to 150 atoms): 486 to 715 s each on 16 vCPUs (AMD EPYC, Intel Xeon).", "rev-vdW-DF2 single point of a molecule in our DFT code, with a search for lower electronic states (46 atoms): 58 s on 16 vCPUs (Intel Xeon).", "RPBE single point of a molecule in our DFT code, with a search for lower electronic states (46 atoms): 44 s on 16 vCPUs (Intel Xeon).", "rev-vdW-DF2 single points on 3 structures in our DFT code, with a search for lower electronic states (150 atoms): 1,332 s on 32 vCPUs (Intel Xeon).", "RPBE single points on 3 structures in our DFT code, with a search for lower electronic states (150 atoms): 887 s on 32 vCPUs (Intel Xeon).", "r²SCAN+rVV10 force constants by finite differences in our DFT code (150 atoms): 14,043 s on 32 vCPUs (Intel Xeon).", "r²SCAN+rVV10 force constants by finite differences in our DFT code, 4 runs (46 to 150 atoms): 583 to 11,595 s each on 16 vCPUs (Intel Xeon, Intel Xeon Platinum 8488C)."]}